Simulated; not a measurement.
{"formula": "SrAu4", "space_group": "I4/mmm", "property": "electric field gradients and quadrupole couplings", "method": {"name": "r²SCAN", "program": "dft", "known_error": "These runs use's own PAW data, which differ from the ground state's."}, "notes": ["The gradients are for atoms at rest. Vzz is the tensor's principal value of largest size. A coupling is the size of eQVzz/h, for the isotope's tabulated quadrupole moment Q (Stone, IAEA, INDC(NDS)-0833, 2021).", "Spin–orbit coupling is left out, which can move the gradients at and beside Au. In our tests it moved some heavy elements' by next to nothing, and Bi's in Bi₂Se₃ by over half."], "caution": "Some of these results are doubtful; see the notes after them.", "values": {"sites": {"Sr": {"Vzz_1e21_V_per_m2": -5.84, "asymmetry": 0.0, "isotope": "87Sr", "quadrupole_coupling_size_MHz": 43.1, "highest_NQR_line_MHz": 7.18}, "Au": {"Vzz_1e21_V_per_m2": -18.2, "asymmetry": 0.2, "Vzz_axis": "at right angles to c (towards a neighbouring Au)", "isotope": "197Au", "quadrupole_coupling_size_MHz": 241, "highest_NQR_line_MHz": 121}}}, "structure": {"cell": {"a": 6.571, "c": 5.081}, "sites": [["Sr", "2a", 0, 0, 0], ["Au", "8j", 0.2011, 0.5, 0]], "relaxed_in": "r²SCAN", "starting_structure": "a guess, made by putting other elements into another crystal's structure, and relaxing or resizing it with learned potentials"}, "ground_state": {"method": "r²SCAN", "program": "dft", "energy_above_hull_meV_per_atom": 61, "magnetic_order": "none"}, "notes_on_the_results": {"notes": ["By Löwdin's projections in the DFT code, Au's d orbitals hold 9.75 electrons, and dxy + dx²−y² − (dxz + dyz)/2 − dz² is +0.05, with z along the axis of Vzz. These counts move charge from anions to cations, so they compare only between sites with like neighbours, and to about 0.03 electron. A positive imbalance makes Vzz more positive, but uneven p orbitals, which aren't counted, often outweigh it.", "The gradient at Au is less sure than the known error says. Those of linear gold(I) were 11 to 38% too small, and those of square-planar gold(III) up to 1.9 mm/s off, most of all where the measured one is near zero.", "At Sr, a coarser mesh of k-points may change the gradient by up to a quarter, or by 0.04 × 10²¹ V/m² where it is small."]}, "run_times": {"this_property": ["r²SCAN single point with electric field gradients (5 atoms, 16×16×16 k-mesh): 62 s on 4 vCPUs (Intel Xeon).", "r²SCAN single point with electric field gradients on a coarser k-mesh as a check (5 atoms, 13×13×13 k-mesh): 33 s on 4 vCPUs (Intel Xeon).", "r²SCAN single point (5 atoms, 768 k-points): 12 s on 4 vCPUs (Intel Xeon).", "Together these used 7.1 vCPU-minutes."]}}